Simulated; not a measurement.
{"material": "amorphous Ti₀.₆Ca₀.₄O₁.₆ on monolayer WSe₂", "family": "amorphous insulators on monolayer channels", "design": {"channel": "WSe2", "host": "Ti", "guest": "Ca", "share": 0.4, "nitrogen": 0}, "what": "one periodic stack of amorphous Ti₀.₆Ca₀.₄O₁.₆ and monolayer WSe₂, with two interfaces", "formula": "Ca20Ti30W12H8O84Se24", "method": "A stack is periodic, with one perfect trigonal prismatic sheet of 12 formula units between the two faces of a film of the insulator. The film was melted and quenched alone by the learned potential PET-MAD, with every mass set to 25 u, and four hydrogens on each face, which extra anions balance (two H₂O in an oxide). Restraints kept it within 21 Å, the anions apart, and each hydrogen on an anion near its face. That potential, with D3's dispersion, laid the sheet on the film and set the stack's height. Then r²SCAN+rVV10 relaxed its atoms for up to about eight steps at Γ, and r²SCAN at one other k-point lined up the sheet and the film's middle by the potentials at their atoms. The insulator's edges are medians over 6 cells of the glass alone, which PET-MAD quenched and r²SCAN relaxed. They are from PBE0 with 1/ε∞ of exact exchange, in one snapshot of PET-MAD's zero-point and 300 K vibrations. The sheet is cut from the 2H crystal, as r²SCAN+rVV10 relaxes that. Its edges are the free sheet's in HSE06, each moved as spin–orbit coupling moves r²SCAN's. The code is our DFT code, but for the crystal, the spin–orbit shifts and the glass's ε∞, which are VASP's.", "check_against_measurements": {"summary": "This method failed its check, against 20 barriers for holes by photoemission on MoS₂ and WS₂ of one or more layers. A change of insulator was 1.31 eV off (root mean square), where 0.5 was allowed and predicting no change gives 1.28. The values were 1.0 eV off, and the worst, one each of TiO₂ and ZnO, 2.5 eV. Three changes of channel on silica were 0.95 eV off, against 0.57. Six conduction edges by internal photoemission were from 0.4 eV too low to 1.4 eV too high. These figures are from before hydrogen was tethered to the anions in the melt. The channel's gap, which the barrier for electrons subtracts, is unchecked, as are the density, the permittivity and the bonds.", "properties": {}}, "caveats": ["The barriers rest on the dipoles of the film's faces, which the potential and the assumed amount of hydrogen set, and the standard errors leave that out. The potential feels no long-range field, and nothing keeps a film unpolarised. So a stack's barriers are for the film's middle, between faces whose own can differ by 2 eV. An insulator that is grown on a sheet may meet it quite differently, and its screening of the sheet's gap isn't included.", "A stack has a gap if r²SCAN gives it over 0.3 eV at its one k-point. The others are averaged in, and the mean is unsound if they are the majority.", "By our own rule, a cell is partly crystallised if its cations' strongest Bragg peak is over half a perfect crystal's. Glassy ones have 0.15 to 0.4 of it, and some lie between.", "The hybrid's gaps of these glasses can miss those of real films by about 2 eV either way. Silica's is 9.9 eV against a measured 8.9 (Afanas'ev and Stesmans, 2000).", "The quick quench leaves defects in some films, such as molecules of water, or silicon with under four anions."], "this_stack": {"electron_barrier_ev": 0.932, "hole_barrier_ev": 2.794, "r2scan_gap_at_one_k_point_ev": 1.884}, "mean_of_all_stacks": {"electron_barrier_ev": 1.178, "hole_barrier_ev": 2.547, "percent_with_a_gap": 100.0}, "partly_crystallised": false, "strongest_bragg_peak_of_the_cations": 0.28, "closest_pair_across_without_hydrogen": {"atoms": "Se–O", "angstrom": 2.94}, "hydrogens_on_no_anion": 0, "quench_ps": 15.0, "structure_from_learned_potential": {"lattice_angstrom": [[11.424, 0.0, 0.0], [-5.712, 9.894, 0.0], [0.0, 0.0, 25.77]], "sites_fractional": [["W", 0.1629, 0.6659, 0.0483], ["Se", 0.8299, 0.3345, 0.984], ["Se", 0.8317, 0.3349, 0.1133], ["W", 0.33, 0.0024, 0.0483], ["Se", 0.9951, 0.6661, 0.985], ["Se", 0.9965, 0.6683, 0.1123], ["W", 0.164, 0.168, 0.0478], ["Se", 0.8312, 0.8344, 0.984], ["Se", 0.8304, 0.8351, 0.1127], ["W", 0.3307, 0.5012, 0.0482], ["Se", 0.997, 0.1679, 0.9833], ["Se", 0.9973, 0.168, 0.1123], ["W", 0.4978, 0.8341, 0.0483], ["Se", 0.1641, 0.5008, 0.9835], ["Se", 0.1641, 0.4996, 0.1122], ["W", 0.4972, 0.3363, 0.0487], ["Se", 0.1638, 0.001, 0.9832], ["Se", 0.1644, 0.0025, 0.1129], ["W", 0.6629, 0.6681, 0.0483], ["Se", 0.3311, 0.3352, 0.9832], ["Se", 0.3295, 0.3343, 0.1129], ["W", 0.8307, 0.0015, 0.048], ["Se", 0.4967, 0.6677, 0.9839], ["Se", 0.4966, 0.6679, 0.113], ["W", 0.6648, 0.1684, 0.0489], ["Se", 0.33, 0.8341, 0.9846], ["Se", 0.33, 0.8344, 0.1124], ["W", 0.8288, 0.4998, 0.0489], ["Se", 0.4991, 0.1707, 0.9853], ["Se", 0.4969, 0.1684, 0.1129], ["W", 0.9982, 0.8361, 0.0485], ["Se", 0.6641, 0.5022, 0.9839], ["Se", 0.6633, 0.5023, 0.1133], ["W", 0.9972, 0.3344, 0.048], ["Se", 0.6639, 0.0013, 0.9837], ["Se", 0.664, 0.001, 0.1129], ["O", 0.6533, 0.9615, 0.8295], ["O", 0.3172, 0.7378, 0.4659], ["O", 0.3159, 0.9371, 0.7869], ["Ti", 0.9524, 0.0022, 0.5142], ["Ti", 0.7666, 0.5899, 0.7753], ["Ti", 0.3236, 0.7794, 0.5353], ["O", 0.0906, 0.2674, 0.6673], ["O", 0.8522, 0.2917, 0.7069], ["O", 0.8934, 0.2367, 0.3956], ["O", 0.4819, 0.447, 0.5178], ["O", 0.165, 0.883, 0.3752], ["O", 0.7843, 0.7334, 0.7043], ["Ca", 0.2582, 0.2523, 0.5034], ["Ti", 0.8761, 0.7821, 0.6385], ["Ti", 0.801, 0.4119, 0.6736], ["O", 0.2252, 0.4649, 0.8387], ["O", 0.6277, 0.621, 0.7906], ["Ca", 0.8762, 0.5105, 0.3816], ["Ca", 0.1426, 0.8073, 0.7342], ["O", 0.6607, 0.0384, 0.4277], ["Ti", 0.8849, 0.9664, 0.3172], ["Ti", 0.3615, 0.0996, 0.8208], ["Ti", 0.0144, 0.6205, 0.6025], ["O", 0.0228, 0.6374, 0.4457], ["O", 0.506, 0.264, 0.8193], ["Ti", 0.454, 0.0887, 0.5228], ["Ti", 0.9848, 0.2722, 0.7589], ["Ca", 0.0231, 0.9172, 0.8345], ["O", 0.1227, 0.6436, 0.6657], ["O", 0.2746, 0.5464, 0.6366], ["O", 0.2676, 0.9094, 0.5358], ["O", 0.9499, 0.7117, 0.7807], ["Ti", 0.9631, 0.5333, 0.267], ["Ti", 0.4008, 0.4855, 0.3442], ["Ca", 0.4552, 0.1563, 0.6762], ["Ca", 0.2962, 0.8033, 0.863], ["O", 0.7785, 0.9287, 0.499], ["O", 0.0862, 0.5654, 0.2156], ["O", 0.1098, 0.4576, 0.7346], ["O", 0.2333, 0.3197, 0.5814], ["O", 0.9584, 0.4274, 0.6228], ["O", 0.0647, 0.1017, 0.4653], ["Ti", 0.0004, 0.6166, 0.8361], ["Ti", 0.437, 0.553, 0.4763], ["O", 0.7998, 0.5031, 0.8282], ["O", 0.8962, 0.2696, 0.8134], ["O", 0.8211, 0.8789, 0.7994], ["O", 0.5014, 0.5154, 0.6302], ["Ca", 0.8056, 0.2482, 0.5708], ["O", 0.9138, 0.3759, 0.3078], ["Ti", 0.5375, 0.8267, 0.3304], ["O", 0.8603, 0.5887, 0.6472], ["O", 0.7351, 0.8679, 0.2417], ["O", 0.1245, 0.2339, 0.7718], ["O", 0.8946, 0.3163, 0.4921], ["O", 0.0493, 0.9662, 0.744], ["O", 0.0437, 0.6638, 0.3176], ["Ti", 0.5158, 0.8729, 0.4467], ["O", 0.3638, 0.5001, 0.7526], ["Ca", 0.5654, 0.3596, 0.4479], ["O", 0.9554, 0.8346, 0.4898], ["Ti", 0.2188, 0.9821, 0.6009], ["Ca", 0.0983, 0.4962, 0.4776], ["Ca", 0.5421, 0.645, 0.7056], ["O", 0.0078, 0.485, 0.8785], ["Ti", 0.9097, 0.6559, 0.4889], ["O", 0.4107, 0.6456, 0.3233], ["O", 0.2078, 0.3388, 0.3346], ["O", 0.4344, 0.644, 0.542], ["O", 0.5042, 0.9434, 0.5129], ["O", 0.2083, 0.1044, 0.6514], ["O", 0.631, 0.2166, 0.5067], ["Ca", 0.7726, 0.7903, 0.4247], ["O", 0.5885, 0.956, 0.2841], ["Ti", 0.0236, 0.3299, 0.3505], ["Ca", 0.6618, 0.5013, 0.5807], ["Ti", 0.1041, 0.4406, 0.6651], ["Ti", 0.7296, 0.0834, 0.6913], ["O", 0.1095, 0.4849, 0.3847], ["O", 0.6692, 0.3195, 0.63], ["Ca", 0.4976, 0.9141, 0.7671], ["Ca", 0.7264, 0.1559, 0.3309], ["Ti", 0.1614, 0.1372, 0.7228], ["O", 0.371, 0.733, 0.7163], ["O", 0.7018, 0.3031, 0.4016], ["O", 0.8198, 0.5374, 0.2496], ["O", 0.6679, 0.8933, 0.7113], ["O", 0.9289, 0.1393, 0.3085], ["Ti", 0.3716, 0.4988, 0.5897], ["Ca", 0.1612, 0.9643, 0.4508], ["Ti", 0.3097, 0.7557, 0.6557], ["O", 0.9333, 0.9593, 0.652], ["Ti", 0.8443, 0.9135, 0.7306], ["O", 0.4261, 0.0252, 0.8756], ["O", 0.4475, 0.8675, 0.3796], ["O", 0.2927, 0.9136, 0.6597], ["O", 0.4363, 0.7245, 0.818], ["O", 0.125, 0.0448, 0.5595], ["O", 0.8857, 0.0971, 0.729], ["O", 0.2626, 0.4456, 0.4755], ["Ca", 0.643, 0.867, 0.5715], ["O", 0.7169, 0.4413, 0.7302], ["O", 0.0508, 0.8056, 0.6094], ["O", 0.5514, 0.7353, 0.4449], ["O", 0.8399, 0.6806, 0.3595], ["O", 0.4613, 0.476, 0.41], ["O", 0.753, 0.7371, 0.5903], ["Ti", 0.2869, 0.5843, 0.7809], ["Ca", 0.3353, 0.3433, 0.8138], ["O", 0.1566, 0.6554, 0.7987], ["O", 0.6604, 0.7489, 0.8909], ["Ti", 0.7584, 0.2196, 0.448], ["O", 0.323, 0.1758, 0.7451], ["Ti", 0.0089, 0.8124, 0.3385], ["Ca", 0.705, 0.2865, 0.7936], ["O", 0.1555, 0.6404, 0.5573], ["O", 0.7056, 0.8453, 0.3441], ["O", 0.5126, 0.4749, 0.3037], ["Ca", 0.7224, 0.6482, 0.2815], ["O", 0.3761, 0.1441, 0.4745], ["O", 0.7498, 0.5712, 0.4586], ["O", 0.8828, 0.5581, 0.5492], ["O", 0.9655, 0.9467, 0.3733], ["O", 0.9549, 0.13, 0.567], ["O", 0.0758, 0.7647, 0.8746], ["O", 0.7084, 0.0655, 0.6238], ["O", 0.9563, 0.874, 0.2803], ["O", 0.422, 0.8137, 0.6004], ["Ti", 0.0898, 0.1594, 0.6108], ["Ti", 0.6339, 0.7764, 0.8306], ["O", 0.4066, 0.1247, 0.5863], ["Ca", 0.2175, 0.7171, 0.3801], ["O", 0.5973, 0.1062, 0.7219], ["O", 0.225, 0.1115, 0.8477], ["H", 0.0989, 0.6238, 0.1865], ["H", 0.7762, 0.899, 0.208], ["H", 0.1913, 0.259, 0.3158], ["H", 0.6749, 0.9078, 0.2491], ["H", 0.1547, 0.4666, 0.8597], ["H", 0.9601, 0.3946, 0.8627], ["H", 0.7462, 0.0337, 0.8311], ["H", 0.4775, 0.0858, 0.9033]]}, "structure_after_r2scan": {"lattice_angstrom": [[11.424, 0.0, 0.0], [-5.712, 9.894, 0.0], [0.0, 0.0, 25.77]], "sites_fractional": [["W", 0.1756, 0.6436, 0.0522], ["Se", 0.8429, 0.3122, 0.9877], ["Se", 0.8451, 0.3128, 0.1179], ["W", 0.3427, 0.979, 0.0526], ["Se", 0.0082, 0.6443, 0.9882], ["Se", 0.0098, 0.646, 0.1171], ["W", 0.1771, 0.1451, 0.0523], ["Se", 0.8447, 0.8121, 0.9872], ["Se", 0.8433, 0.812, 0.117], ["W", 0.3435, 0.4784, 0.0521], ["Se", 0.0102, 0.145, 0.9872], ["Se", 0.0097, 0.1449, 0.1168], ["W", 0.5111, 0.8119, 0.0519], ["Se", 0.1769, 0.4781, 0.9869], ["Se", 0.1774, 0.4772, 0.1164], ["W", 0.5106, 0.3143, 0.0532], ["Se", 0.1768, 0.9787, 0.9873], ["Se", 0.1772, 0.9795, 0.1176], ["W", 0.6768, 0.6455, 0.0519], ["Se", 0.3441, 0.312, 0.9873], ["Se", 0.3427, 0.3121, 0.1174], ["W", 0.8428, 0.9781, 0.0519], ["Se", 0.5097, 0.6445, 0.9872], ["Se", 0.5102, 0.6453, 0.1169], ["W", 0.6788, 0.1455, 0.0534], ["Se", 0.3429, 0.8118, 0.9878], ["Se", 0.3435, 0.8115, 0.1166], ["W", 0.8425, 0.4782, 0.053], ["Se", 0.513, 0.1482, 0.9901], ["Se", 0.5103, 0.1459, 0.1176], ["W", 0.0111, 0.813, 0.0526], ["Se", 0.677, 0.4789, 0.9875], ["Se", 0.6767, 0.4803, 0.1178], ["W", 0.0101, 0.3121, 0.052], ["Se", 0.6771, 0.9796, 0.9872], ["Se", 0.6767, 0.9773, 0.1174], ["O", 0.6519, 0.9857, 0.8273], ["O", 0.3105, 0.7411, 0.4635], ["O", 0.318, 0.9485, 0.7879], ["Ti", 0.9517, 0.9949, 0.5116], ["Ti", 0.766, 0.6044, 0.7815], ["Ti", 0.3247, 0.768, 0.5345], ["O", 0.0559, 0.2803, 0.6574], ["O", 0.8609, 0.3233, 0.707], ["O", 0.896, 0.2408, 0.3977], ["O", 0.4861, 0.4512, 0.512], ["O", 0.1591, 0.8713, 0.3662], ["O", 0.782, 0.7562, 0.706], ["Ca", 0.2602, 0.2443, 0.5102], ["Ti", 0.8727, 0.7991, 0.6413], ["Ti", 0.7905, 0.4347, 0.6746], ["O", 0.2275, 0.4771, 0.8379], ["O", 0.6314, 0.6434, 0.7952], ["Ca", 0.8631, 0.5032, 0.3779], ["Ca", 0.1435, 0.8169, 0.7358], ["O", 0.6559, 0.0357, 0.4262], ["Ti", 0.8791, 0.9563, 0.3148], ["Ti", 0.3619, 0.1131, 0.821], ["Ti", 0.0062, 0.6368, 0.6018], ["O", 0.0163, 0.6153, 0.4419], ["O", 0.5054, 0.2795, 0.8217], ["Ti", 0.4382, 0.0822, 0.5198], ["Ti", 0.9924, 0.2901, 0.7615], ["Ca", 0.0221, 0.93, 0.8366], ["O", 0.1087, 0.6567, 0.6666], ["O", 0.2472, 0.5511, 0.6378], ["O", 0.2717, 0.9123, 0.5425], ["O", 0.949, 0.7233, 0.7832], ["Ti", 0.9609, 0.5149, 0.2644], ["Ti", 0.3969, 0.478, 0.3389], ["Ca", 0.4533, 0.1695, 0.6724], ["Ca", 0.2998, 0.8189, 0.8639], ["O", 0.7781, 0.9175, 0.4946], ["O", 0.0984, 0.5447, 0.2201], ["O", 0.1106, 0.471, 0.7361], ["O", 0.2213, 0.3243, 0.5822], ["O", 0.9367, 0.4467, 0.6218], ["O", 0.0627, 0.1105, 0.4658], ["Ti", 0.0023, 0.6299, 0.8389], ["Ti", 0.425, 0.5407, 0.4714], ["O", 0.7998, 0.5156, 0.8329], ["O", 0.8989, 0.2824, 0.8154], ["O", 0.8231, 0.9026, 0.8005], ["O", 0.4885, 0.5362, 0.6285], ["Ca", 0.7795, 0.2817, 0.5695], ["O", 0.9057, 0.3621, 0.3079], ["Ti", 0.5324, 0.8207, 0.3282], ["O", 0.8458, 0.6079, 0.6474], ["O", 0.7352, 0.8642, 0.242], ["O", 0.1343, 0.2499, 0.7656], ["O", 0.8831, 0.3129, 0.4942], ["O", 0.0493, 0.9725, 0.746], ["O", 0.033, 0.6457, 0.3148], ["Ti", 0.5081, 0.868, 0.4449], ["O", 0.369, 0.5192, 0.7521], ["Ca", 0.5622, 0.359, 0.4455], ["O", 0.9665, 0.8363, 0.4814], ["Ti", 0.2187, 0.9861, 0.5986], ["Ca", 0.0903, 0.4699, 0.4702], ["Ca", 0.5439, 0.6655, 0.7047], ["O", 0.0154, 0.502, 0.8822], ["Ti", 0.9148, 0.6547, 0.4837], ["O", 0.4077, 0.6393, 0.32], ["O", 0.2057, 0.3266, 0.3299], ["O", 0.3796, 0.6196, 0.5356], ["O", 0.498, 0.9385, 0.512], ["O", 0.2058, 0.1204, 0.6524], ["O", 0.6184, 0.2121, 0.503], ["Ca", 0.7634, 0.7782, 0.4216], ["O", 0.5817, 0.9487, 0.282], ["Ti", 0.0215, 0.3208, 0.3492], ["Ca", 0.6524, 0.5273, 0.5812], ["Ti", 0.0722, 0.4468, 0.6671], ["Ti", 0.7352, 0.1126, 0.6914], ["O", 0.1201, 0.4793, 0.3794], ["O", 0.6549, 0.3434, 0.6314], ["Ca", 0.4981, 0.9308, 0.7635], ["Ca", 0.7213, 0.1438, 0.3332], ["Ti", 0.171, 0.1392, 0.724], ["O", 0.3626, 0.7449, 0.7146], ["O", 0.6944, 0.2951, 0.3999], ["O", 0.8224, 0.524, 0.2435], ["O", 0.67, 0.9186, 0.7095], ["O", 0.9251, 0.1295, 0.3097], ["Ti", 0.3421, 0.5029, 0.5931], ["Ca", 0.1465, 0.9875, 0.4296], ["Ti", 0.2999, 0.7565, 0.653], ["O", 0.9367, 0.9826, 0.6557], ["Ti", 0.8441, 0.9364, 0.732], ["O", 0.4192, 0.0389, 0.8779], ["O", 0.4429, 0.8629, 0.3771], ["O", 0.2929, 0.9244, 0.6561], ["O", 0.4387, 0.7439, 0.8163], ["O", 0.1185, 0.0482, 0.561], ["O", 0.8853, 0.1198, 0.7302], ["O", 0.2547, 0.4189, 0.4667], ["Ca", 0.6722, 0.9167, 0.5722], ["O", 0.7153, 0.4611, 0.734], ["O", 0.043, 0.8196, 0.611], ["O", 0.5422, 0.73, 0.4453], ["O", 0.8287, 0.671, 0.3505], ["O", 0.4664, 0.4808, 0.4042], ["O", 0.7525, 0.7642, 0.5929], ["Ti", 0.2881, 0.5997, 0.7805], ["Ca", 0.34, 0.3597, 0.8129], ["O", 0.1566, 0.6679, 0.8001], ["O", 0.6648, 0.7827, 0.8937], ["Ti", 0.7506, 0.2149, 0.4481], ["O", 0.3347, 0.1807, 0.7445], ["Ti", 0.0012, 0.7981, 0.3304], ["Ca", 0.7046, 0.3009, 0.797], ["O", 0.1477, 0.6558, 0.5592], ["O", 0.703, 0.8483, 0.345], ["O", 0.508, 0.4672, 0.298], ["Ca", 0.7165, 0.6292, 0.2722], ["O", 0.3631, 0.1339, 0.4695], ["O", 0.7558, 0.5711, 0.4519], ["O", 0.8716, 0.5715, 0.5484], ["O", 0.9639, 0.9353, 0.3701], ["O", 0.9313, 0.104, 0.5663], ["O", 0.0767, 0.7783, 0.8763], ["O", 0.7103, 0.1015, 0.6235], ["O", 0.9541, 0.869, 0.2748], ["O", 0.4247, 0.8082, 0.601], ["Ti", 0.0658, 0.1531, 0.6129], ["Ti", 0.6364, 0.8009, 0.8323], ["O", 0.3997, 0.1427, 0.5802], ["Ca", 0.2124, 0.7096, 0.3776], ["O", 0.603, 0.1325, 0.7224], ["O", 0.2221, 0.1253, 0.844], ["H", 0.1459, 0.6168, 0.1955], ["H", 0.7814, 0.8942, 0.209], ["H", 0.1881, 0.2548, 0.3059], ["H", 0.6725, 0.9017, 0.2467], ["H", 0.1608, 0.4814, 0.8606], ["H", 0.9654, 0.4095, 0.8689], ["H", 0.744, 0.0593, 0.8303], ["H", 0.4773, 0.1003, 0.9041]]}, "definitions": "The barrier for holes is the channel's valence edge less the insulator's, and that for electrons is the insulator's conduction edge less the channel's. By our own rule, the glass's valence edge passes over one filled level for every 20 anions, which in oxides usually puts it 0.2 to 0.7 eV under the highest, and with nitrogen can put it further. Its conduction edge passes over up to as many empty levels that are spread over fewer than ten atoms.", "run_times": ["r²SCAN and HSE06 on the channel in our DFT code, 2 runs (3 to 12 atoms): 24 to 45 s each on 16 vCPUs (AMD EPYC, Intel Xeon).", "melt, quench and vibrations of the glass with PET-MAD, 6 runs (104 atoms): 1,650 to 1,858 s each on 4 vCPUs (AMD EPYC).", "r²SCAN relaxation of the glass in our DFT code, 6 runs (104 atoms): 216 to 1,390 s each on 16 vCPUs (AMD EPYC, Intel Xeon).", "levels of the glass in our DFT code, once with HSE06 and twice with dielectric-dependent PBE0, 6 runs (104 atoms): 281 to 527 s each on 16 vCPUs (AMD EPYC, Intel Xeon).", "melt and quench of the film with PET-MAD, 16 runs (142 atoms): 1,912 to 2,545 s each on 4 vCPUs (AMD EPYC).", "relaxation of the sheet on the film with PET-MAD and D3, 16 runs (178 atoms): 501 to 804 s each on 4 vCPUs (AMD EPYC).", "r²SCAN+rVV10 relaxation of the stack in our DFT code, 16 runs (178 atoms): 92 to 715 s each on 16 vCPUs (AMD EPYC, Intel Xeon)."]}